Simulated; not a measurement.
{"series": "Binding of C₂H₃O₂⁻, to give Cd(II) with n × acetate, at a net charge of +2 − n", "what_changes": "the number of ligands, n", "about": "These values are gathered from the members' own records, and the series may have further members that aren't given here. A pair of members is compared in the methods that have both. The methods disagree on it if two put it in opposite orders, each by more than any stated margin, and it's otherwise too close to tell if one is within that margin. Signs are counted likewise. A percentage is null where the mean size is within the margin. Agreement between methods doesn't show that they're right.", "quantities": [{"quantity": "log₁₀ K of binding, with 12 outer waters", "methods_and_checks": ["Single points in def2-TZVPD and SMD water, with any CCSD(T) in a local approximation (DLPNO) and near its basis limit, on B3LYP-D4's structures and vibrations of the lowest forms that a learned potential proposed, at 25 °C. Any CCSD(T) has ωB97M-V's outer waters. All methods share their arrangements, which scatter by about 6 kJ/mol a solute, so small differences between members may be chance. Against 553 binding constants that were measured, or follow from measured constants, ωB97M-V's values with 12 outer waters were 2.5 powers of ten off on average (50% of their mean size), with a mean error of +1.8. The other methods' average misses were: PBE0-D3(BJ) 3.3, r²SCAN-D4 2.9, CCSD(T) 2.5 (on 131). Between like-charged cases that differ only in the ion or the ligand, the 2741 changes were off by 67% of their measured mean size, and 92% of the 1754 of a power of ten or more had the right sign. Within one oxidation state, the 2708 changes were off by 67% of their measured mean size, and 92% of the 1736 of a power of ten or more had the right sign. The check of ωB97M-V, whose marks were 2 powers of ten, 50% and 85%, was missed."], "members": [{"member": "n = 1", "note": "[Cd(H₂O)₇]²⁺ + C₂H₃O₂⁻ ⇌ [Cd(C₂H₃O₂)(H₂O)₅]⁺ + 2 H₂O.", "ωB97M-V": 2.2, "PBE0-D3(BJ)": 5.0, "r²SCAN-D4": 3.2}, {"member": "n = 2", "note": "[Cd(C₂H₃O₂)(H₂O)₅]⁺ + C₂H₃O₂⁻ ⇌ [Cd(C₂H₃O₂)₂(H₂O)₃] + 2 H₂O.", "ωB97M-V": 3.8, "PBE0-D3(BJ)": 3.3, "r²SCAN-D4": 3.9}], "agreement": {"margin": 0.5, "all methods": {"on_each_member's_sign": {"agree": 2, "disagree": 0}, "on_each_pair's_order": {"agree": 0, "disagree": 1}}, "PBE0-D3(BJ) against ωB97M-V": {"on_each_member's_sign": {"agree": 2, "disagree": 0}, "on_each_pair's_order": {"agree": 0, "disagree": 1}, "mean_difference": 1.15, "mean_absolute_difference_as_percent_of_the_mean_size": 55.0, "mean_absolute_difference_in_changes_between_members_as_percent_of_their_mean_size": 206.3}, "r²SCAN-D4 against ωB97M-V": {"on_each_member's_sign": {"agree": 2, "disagree": 0}, "on_each_pair's_order": {"agree": 1, "disagree": 0}, "mean_difference": 0.55, "mean_absolute_difference_as_percent_of_the_mean_size": 18.3, "mean_absolute_difference_in_changes_between_members_as_percent_of_their_mean_size": 56.3}}}, {"quantity": "log₁₀ K of binding, with no outer waters", "methods_and_checks": ["Single points in def2-TZVPD and SMD water, with any CCSD(T) in a local approximation (DLPNO) and near its basis limit, on B3LYP-D4's structures and vibrations of the lowest forms that a learned potential proposed, at 25 °C. Each species' form was chosen by ωB97M-V, allowing for outer waters, and so needn't be its lowest without them, or in another method. Against 553 binding constants that were measured, or follow from measured constants, ωB97M-V's values with no outer waters were 9.3 powers of ten off on average (185% of their mean size), with a mean error of +9.3. The other methods' average misses were: PBE0-D3(BJ) 10.0, r²SCAN-D4 10.1, LC-ωPBE-D3(BJ) 10.4, CCSD(T) 9.1 (on 188). Between like-charged cases that differ only in the ion or the ligand, the 2741 changes were off by 121% of their measured mean size, and 93% of the 1754 of a power of ten or more had the right sign. Within one oxidation state, the 2708 changes were off by 120% of their measured mean size, and 93% of the 1736 of a power of ten or more had the right sign. The check of ωB97M-V, whose marks were 2 powers of ten, 50% and 85%, was missed."], "members": [{"member": "n = 1", "note": "[Cd(H₂O)₇]²⁺ + C₂H₃O₂⁻ ⇌ [Cd(C₂H₃O₂)(H₂O)₆]⁺ + H₂O.", "ωB97M-V": 4.7, "PBE0-D3(BJ)": 5.2, "r²SCAN-D4": 5.6, "LC-ωPBE-D3(BJ)": 4.4, "CCSD(T)": 4.8}, {"member": "n = 2", "note": "[Cd(C₂H₃O₂)(H₂O)₆]⁺ + C₂H₃O₂⁻ ⇌ [Cd(C₂H₃O₂)₂(H₂O)₃] + 3 H₂O.", "ωB97M-V": 9.3, "PBE0-D3(BJ)": 9.9, "r²SCAN-D4": 9.2, "LC-ωPBE-D3(BJ)": 10.5, "CCSD(T)": 11.3}], "agreement": {"margin": 0.5, "all methods": {"on_each_member's_sign": {"agree": 2, "disagree": 0}, "on_each_pair's_order": {"agree": 1, "disagree": 0}}, "PBE0-D3(BJ) against ωB97M-V": {"on_each_member's_sign": {"agree": 2, "disagree": 0}, "on_each_pair's_order": {"agree": 1, "disagree": 0}, "mean_difference": 0.55, "mean_absolute_difference_as_percent_of_the_mean_size": 7.9, "mean_absolute_difference_in_changes_between_members_as_percent_of_their_mean_size": 2.2}, "r²SCAN-D4 against ωB97M-V": {"on_each_member's_sign": {"agree": 2, "disagree": 0}, "on_each_pair's_order": {"agree": 1, "disagree": 0}, "mean_difference": 0.4, "mean_absolute_difference_as_percent_of_the_mean_size": 7.1, "mean_absolute_difference_in_changes_between_members_as_percent_of_their_mean_size": 21.7}, "LC-ωPBE-D3(BJ) against ωB97M-V": {"on_each_member's_sign": {"agree": 2, "disagree": 0}, "on_each_pair's_order": {"agree": 1, "disagree": 0}, "mean_difference": 0.45, "mean_absolute_difference_as_percent_of_the_mean_size": 10.7, "mean_absolute_difference_in_changes_between_members_as_percent_of_their_mean_size": 32.6}, "CCSD(T) against ωB97M-V": {"on_each_member's_sign": {"agree": 2, "disagree": 0}, "on_each_pair's_order": {"agree": 1, "disagree": 0}, "mean_difference": 1.05, "mean_absolute_difference_as_percent_of_the_mean_size": 15.0, "mean_absolute_difference_in_changes_between_members_as_percent_of_their_mean_size": 41.3}}}, {"quantity": "the product's shortest bond from the centre to that ligand, in Å", "methods_and_checks": ["B3LYP-D4 in C-PCM water, with no outer waters. Each species' form was chosen by ωB97M-V, allowing for outer waters, and so needn't be its lowest without them, or in another method."], "members": [{"member": "n = 1", "note": "In [Cd(C₂H₃O₂)(H₂O)₆]⁺.", "B3LYP-D4": 2.249}, {"member": "n = 2", "note": "In [Cd(C₂H₃O₂)₂(H₂O)₃].", "B3LYP-D4": 2.25}]}]}